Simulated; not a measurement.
{"formula": "CaY2Al2", "space_group": "P4/mbm", "property": "magnetic ground state among collinear orders", "method": {"name": "r²SCAN", "program": "dft", "known_error": "On metals with no moment on V to Ni or in an f shell in our tests, it told rightly whether a magnet has a net moment or is an antiferromagnet in 4 of 7, gave moments to 7 of 18 that have no magnetic order, and made weak magnets' moments several times too large. Its competing phases and elements may have used any of our builds. Put on one zero, their energies agreed within 0.13 meV per atom in nine of ten, but about one magnetic run in fifty ended in another state."}, "notes": ["The moments are spins alone, and a site's is that within a sphere whose radius is about 0.4 of its atom's shortest bond."], "caution": "Some of these results are doubtful; see the notes after them.", "structure": {"cell": {"a": 8.332, "c": 3.907}, "sites": [["Ca", "2a", 0, 0, 0], ["Y", "4h", 0.1764, 0.6764, 0.5], ["Al", "4g", 0.3839, 0.8839, 0]], "relaxed_in": "r²SCAN", "starting_structure": "a calculated one from the Alexandria database"}, "values": {"magnetic_order": "ferromagnetic", "kind_of_order_is_decided_in_this_method": true, "net_moment_μB_per_formula_unit": 1.14, "magnetisation_T": 0.098, "site_moments_μB": {"Ca": 0.13, "Y": 0.15}, "spin_polarisation_at_fermi_level_percent": -14, "list_of_orders": [{"order": "parallel spins", "energy_meV_per_magnetic_atom": 0}, {"order": "spins opposed in none of the Y–Y pairs at 3.87 Å and 1/3 at 6.16 Å (0.2 μB on only half of the Y)", "energy_meV_per_magnetic_atom": 7.4}, {"order": "spins opposed in all of the Y–Y pairs at 3.87 Å and all at 6.16 Å (0.2 μB on only half of the Y)", "energy_meV_per_magnetic_atom": 14.6}, {"order": "spins opposed in none of the Y–Y pairs at 3.87 Å and all at 6.16 Å (0.2 μB on only half of the Y)", "energy_meV_per_magnetic_atom": 17.3}]}, "ground_state": {"method": "r²SCAN", "program": "dft", "energy_above_hull_meV_per_atom": 55}, "notes_on_the_results": {"notes": ["By their coarse meshes of k-points, the list's energies can be several meV off.", "The polarisation is averaged over about 0.1 eV, and is negative since it favours the minority spin.", "DFT often gives a metal weak moments that the real one lacks, so this one's may not be real.", "This is the lowest state found from 12 collinear starts. The list's distances and energies, per Y, are from rougher runs with fewer k-points, on the structure relaxed from parallel spins. With the two compared states relaxed and with the full k-points, the best other state lies 6.9 meV per Y higher. Most of the moment lies outside the spheres of the atoms that count as magnetic, so these energies aren't couplings between those atoms' spins. The list leaves out the state without moments, which lies at +24."]}}